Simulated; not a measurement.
{"formula": "Y2Au3Al5", "space_group": "Cmc2_1", "property": "orbital make-up of the electronic states", "method": {"name": "r²SCAN, with Löwdin's projections of the states", "program": "our DFT code", "known_error": "In our tests on 61 crystals, our DFT code and VASP agreed within 0.05 eV on a centre and 1 point on a share nine times in ten, but another choice of orbitals often changes a share by 10 to 60% of itself, and typically moves a centre by 0.1 eV, or by 0.3 for an early metal's d and 0.7 for a metal's p."}, "notes": ["Our DFT code projects the states on free atoms' orbitals, made orthogonal by Löwdin's method, and our own script averages over energy, so counts and shares are approximate.", "A shell's centre is the mean energy of the middle 80% of its filled states, over all its element's atoms, and its marks are the means around their 10% and 90% points. Its count includes its share of the bonds, so a formally empty shell has one too.", "Energies are from the Fermi level, and states are counted down to −12 eV, or −17 for Y 4d and Al 3p. A shell may have gaps between its marks, so its centre is a mean and needn't be a level. Weight in a distant band can pull a mark far out, and the centre too.", "Densities of states are of both spins, and are converged to about 5%, except beside narrow peaks and in dips. Those at the Fermi level are averaged over about 0.1 eV, so beside a steep edge they take in its tail.", "The rest of the states lies in shells that aren't named, such as most elements' outer s, or in no orbital, as between the atoms. Most metals' empty p shells aren't projected on, so their neighbours' counts and shares take in part of that weight.", "The d shell of Y is wide enough to take in part of the neighbours' states, so its weight in the filled states and at the Fermi level can be too high.", "These states are calculated without spin–orbit coupling, which would split Au 5d."], "structure": {"cell": {"a": 4.325, "b": 25.103, "c": 6.971}, "sites": [["Y", "4a", 0, 0.0186, 0], ["Y", "4a", 0, 0.3253, 0.0137], ["Au", "4a", 0, 0.1086, 0.7391], ["Au", "4a", 0, 0.2744, 0.5333], ["Au", "4a", 0, 0.4492, 0.7812], ["Al", "4a", 0, 0.102, 0.3538], ["Al", "4a", 0, 0.207, 0.8291], ["Al", "4a", 0, 0.2094, 0.2318], ["Al", "4a", 0, 0.3782, 0.4921], ["Al", "4a", 0, 0.4464, 0.1681]], "relaxed_in": "r²SCAN", "starting_structure": "a calculated one from the Alexandria database"}, "values": {"filled_shells": {"Y 4d": {"electrons_per_atom": 2.3, "centre_eV": -2.59, "lower_mark_eV": -6.8, "upper_mark_eV": -0.4}, "Au 5d": {"electrons_per_atom": 9.5, "centre_eV": -5.86, "lower_mark_eV": -6.8, "upper_mark_eV": -4.6}, "Al 3p": {"electrons_per_atom": 2.3, "centre_eV": -3.38, "lower_mark_eV": -7.5, "upper_mark_eV": -0.7}}, "states_at_the_fermi_level_per_eV_per_atom": 0.29, "mean_states_per_eV_per_atom_in_ranges_from_the_fermi_level": {"−1.5 to 0 eV": 0.45, "−0.3 to 0 eV": 0.34, "0 to 0.3 eV": 0.25, "0 to 1.5 eV": 0.29}, "shares_at_the_fermi_level_percent": {"Al 3p": 40, "Y 4d": 36, "Au 5d": 5, "the rest": 19}, "states_at_the_fermi_level_per_eV_per_atom_of_its_element": {"Y 4d": 0.51, "Au 5d": 0.052, "Al 3p": 0.23}}, "ground_state": {"method": "r²SCAN", "program": "our DFT code", "energy_above_hull_meV_per_atom": 18, "magnetic_order": "none"}, "notes_on_the_results": {"notes": ["Within 1.5 eV of the Fermi level the density of states, per eV and atom and averaged over about 0.1 eV, is highest (0.59) at +1.35 eV. Within 1.5 eV of the Fermi level it is lowest (0.12) at +0.85 eV.", "The remaining notes are on the crystal's structure and ground state.", "Another structure of this formula, one from OQMD in space group Ibam, lies 11 meV per atom below the crystal."]}, "run_times": {"this_property": ["Our DFT code, r²SCAN single point with density of states (20 atoms, 320 k-points, 2,560-point k-mesh for the density of states): 8.8 min on 16 vCPUs (Intel Xeon)."]}}